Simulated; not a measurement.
{"material": "amorphous Ba₀.₇Ta₀.₃O₁.₄₅ on Si₃Ge", "family": "amorphous insulators on silicon, germanium and other cubic channels", "design": {"channel": "Si3Ge", "host": "Ba", "guest": "Ta", "share": 0.3, "nitrogen": 0}, "what": "one periodic stack of amorphous Ba₀.₇Ta₀.₃O₁.₄₅ and Si₃Ge(001), with two interfaces", "formula": "Ba28Ta12Ge24O74Si64", "method": "A stack is periodic, with two abrupt interfaces on Si₃Ge(001), and has no native oxide, interlayer, hydrogen or fixed charge. The insulator has just enough extra anions to take the electrons of the faces' cut bonds. The channel is an unstrained, ordered cell of eight atoms, and not a random alloy. The insulator was melted and quenched between the faces by the learned potential PET-MAD, with every mass set to 25 u, under restraints that keep the channel whole, its back bonds free of anions, the anions apart and the film unpolarised. Then r²SCAN relaxed it for up to about eight steps at one k-point, with the channel's inner planes held, and lined up the two sides by the potentials at their atoms. The insulator's edges are medians over 6 cells of the glass alone, which PET-MAD quenched and r²SCAN relaxed. They are from PBE0 with 1/ε∞ of exact exchange, in one snapshot of PET-MAD's zero-point and 300 K vibrations. The channel's edges are HSE06's at r²SCAN's lattice, with the valence edge raised as spin–orbit coupling raises r²SCAN's. The code is our DFT code, but for the channel's lattice and spin–orbit shift and the glass's ε∞, which are VASP's.", "check_against_measurements": {"summary": "This method failed its check, against internal photoemission from one group on 12 channels and photoemission from seven groups on silicon. Between channels, a change in the insulator's conduction edge over the channel's valence edge was 0.68 eV off (root mean square), where 0.5 was allowed and predicting no change gives 0.70. A change of insulator was 0.69 eV off for electrons, against 0.64, and 0.87 for holes, against 0.92. Without silica, both were about twice as far off as predicting no change. Against internal photoemission, the conduction edges of insulators other than silica lay 0.5 eV too low on silicon, on average, and 0.5 eV too high on germanium. Barriers for holes were 0.7 eV too high on average, and Al₂O₃'s and HfO₂'s on silicon 0.9 to 2.3 eV too high. Nine of the alloy channels weren't compared, SiGe among them. The channel's gap, which the barrier for electrons subtracts, is unchecked, as are the density, the permittivity and the bonds.", "properties": {}}, "caveats": ["The potential feels no long-range field, and it sets where the ions near the interface end up, and so the interface's dipole. Melting eight pairs again in r²SCAN moved their mean barriers by up to 0.7 eV, and the standard errors leave that out.", "A stack has a gap if r²SCAN gives it over 0.3 eV at its one k-point. The others are averaged in, and the mean is unsound if they are the majority.", "By our own rule, a cell is partly crystallised if its cations' strongest Bragg peak is over half a perfect crystal's. Glassy ones have 0.15 to 0.4 of it, and some lie between.", "The hybrid's gaps of these glasses can miss those of real films by about 2 eV either way. Silica's is 9.9 eV against a measured 8.9 (Afanas'ev and Stesmans, 2000)."], "this_stack": {"electron_barrier_ev": 1.969, "hole_barrier_ev": 2.226, "r2scan_gap_at_one_k_point_ev": 0.109}, "mean_of_all_stacks": {"electron_barrier_ev": 1.766, "hole_barrier_ev": 2.428, "percent_with_a_gap": 80.0}, "partly_crystallised": false, "strongest_bragg_peak_of_the_cations": 0.25, "mean_atom_of_the_channel_faces": {"bonds_to_insulator_anions": 2.0, "bonds_to_insulator_cations": 0.0, "bonds_along_the_face": 0.0, "share_with_under_four_bonds": 0.062}, "largest_force_left_ev_angstrom": 0.686, "quench_ps": 13.8, "structure_from_learned_potential": {"lattice_angstrom": [[10.99, 0.0, 0.0], [0.0, 10.99, 0.0], [0.0, 0.0, 35.201]], "sites_fractional": [["Si", 0.9642, 0.9717, 0.3916], ["Si", 0.2641, 0.2657, 0.3864], ["Si", 0.0226, 0.5154, 0.3925], ["Si", 0.2351, 0.7188, 0.3917], ["Si", 0.5206, 0.0051, 0.3907], ["Si", 0.7266, 0.2205, 0.3933], ["Si", 0.4704, 0.4803, 0.3929], ["Si", 0.7565, 0.7586, 0.3963], ["Ge", 0.1175, 0.3723, 0.3499], ["Si", 0.3782, 0.1193, 0.3522], ["Ge", 0.1179, 0.8651, 0.3546], ["Si", 0.3761, 0.6225, 0.3508], ["Ge", 0.6221, 0.3725, 0.3559], ["Si", 0.8717, 0.1226, 0.352], ["Ge", 0.6252, 0.8622, 0.3516], ["Si", 0.8763, 0.6281, 0.3553], ["Si", 0.995, 0.2453, 0.3122], ["Ge", 0.2463, 0.996, 0.3139], ["Si", 0.9963, 0.7456, 0.3127], ["Ge", 0.2489, 0.499, 0.3113], ["Si", 0.4998, 0.2485, 0.3131], ["Ge", 0.7475, 0.9977, 0.312], ["Si", 0.497, 0.7464, 0.3119], ["Ge", 0.751, 0.5003, 0.3152], ["Si", 0.1236, 0.1264, 0.2732], ["Si", 0.3764, 0.3736, 0.2732], ["Si", 0.1236, 0.6264, 0.2732], ["Si", 0.3764, 0.8736, 0.2732], ["Si", 0.6236, 0.1264, 0.2732], ["Si", 0.8764, 0.3736, 0.2732], ["Si", 0.6236, 0.6264, 0.2732], ["Si", 0.8764, 0.8736, 0.2732], ["Si", 0.9986, 0.0014, 0.235], ["Si", 0.2514, 0.2486, 0.235], ["Si", 0.9986, 0.5014, 0.235], ["Si", 0.2514, 0.7486, 0.235], ["Si", 0.4986, 0.0014, 0.235], ["Si", 0.7514, 0.2486, 0.235], ["Si", 0.4986, 0.5014, 0.235], ["Si", 0.7514, 0.7486, 0.235], ["Ge", 0.1236, 0.3736, 0.196], ["Si", 0.3764, 0.1264, 0.196], ["Ge", 0.1236, 0.8736, 0.196], ["Si", 0.3764, 0.6264, 0.196], ["Ge", 0.6236, 0.3736, 0.196], ["Si", 0.8764, 0.1264, 0.196], ["Ge", 0.6236, 0.8736, 0.196], ["Si", 0.8764, 0.6264, 0.196], ["Si", 0.9986, 0.2486, 0.1561], ["Ge", 0.2514, 0.0014, 0.1561], ["Si", 0.9986, 0.7486, 0.1561], ["Ge", 0.2514, 0.5014, 0.1561], ["Si", 0.4986, 0.2486, 0.1561], ["Ge", 0.7514, 0.0014, 0.1561], ["Si", 0.4986, 0.7486, 0.1561], ["Ge", 0.7514, 0.5014, 0.1561], ["Si", 0.1236, 0.1264, 0.1171], ["Si", 0.3764, 0.3736, 0.1171], ["Si", 0.1236, 0.6264, 0.1171], ["Si", 0.3764, 0.8736, 0.1171], ["Si", 0.6236, 0.1264, 0.1171], ["Si", 0.8764, 0.3736, 0.1171], ["Si", 0.6236, 0.6264, 0.1171], ["Si", 0.8764, 0.8736, 0.1171], ["Si", 0.9946, 0.0022, 0.0792], ["Si", 0.2527, 0.25, 0.0786], ["Si", 0.9946, 0.5076, 0.0781], ["Si", 0.2556, 0.749, 0.0801], ["Si", 0.4931, 0.0058, 0.0776], ["Si", 0.7467, 0.2549, 0.077], ["Si", 0.5025, 0.4942, 0.0765], ["Si", 0.7482, 0.752, 0.0785], ["Ge", 0.1241, 0.3809, 0.0407], ["Si", 0.3934, 0.151, 0.0384], ["Ge", 0.1312, 0.8791, 0.0438], ["Si", 0.3839, 0.63, 0.0404], ["Ge", 0.6224, 0.3707, 0.0311], ["Si", 0.8712, 0.1281, 0.0397], ["Ge", 0.6088, 0.8629, 0.0389], ["Si", 0.8799, 0.6419, 0.0388], ["Si", 0.0185, 0.2369, 0.0041], ["Ge", 0.2386, 0.0324, 0.0069], ["Si", 0.03, 0.7472, 0.0022], ["Ge", 0.2383, 0.5306, 0.0012], ["Si", 0.5782, 0.2331, 0.9771], ["Ge", 0.7206, 0.0116, 0.0021], ["Si", 0.5113, 0.7224, 0.995], ["Ge", 0.749, 0.5324, 0.9947], ["O", 0.4995, 0.3822, 0.5635], ["O", 0.5971, 0.5659, 0.5186], ["Ba", 0.6238, 0.3528, 0.5012], ["O", 0.3521, 0.1374, 0.5802], ["O", 0.1092, 0.3809, 0.6401], ["Ba", 0.1381, 0.431, 0.7931], ["O", 0.4855, 0.2605, 0.9434], ["Ba", 0.7221, 0.3285, 0.7097], ["O", 0.7019, 0.6207, 0.8593], ["O", 0.6468, 0.3801, 0.7796], ["O", 0.6047, 0.5799, 0.6049], ["O", 0.7184, 0.0934, 0.7248], ["O", 0.5317, 0.3036, 0.6742], ["O", 0.7654, 0.2428, 0.4368], ["Ba", 0.2491, 0.9957, 0.4469], ["O", 0.4651, 0.1678, 0.793], ["O", 0.6267, 0.1091, 0.3981], ["O", 0.3593, 0.8753, 0.6249], ["O", 0.2035, 0.987, 0.8843], ["O", 0.1085, 0.6268, 0.9888], ["Ba", 0.8328, 0.9987, 0.6586], ["O", 0.8302, 0.2131, 0.8901], ["Ba", 0.0384, 0.1457, 0.8538], ["O", 0.6311, 0.646, 0.9813], ["O", 0.4358, 0.7602, 0.9574], ["O", 0.6489, 0.0623, 0.6285], ["Ba", 0.3216, 0.3427, 0.8978], ["O", 0.3536, 0.56, 0.6079], ["Ba", 0.7282, 0.6094, 0.7808], ["Ba", 0.2663, 0.0925, 0.7585], ["O", 0.4928, 0.5879, 0.8978], ["Ta", 0.9867, 0.7968, 0.7599], ["O", 0.3867, 0.7789, 0.8756], ["O", 0.8301, 0.8438, 0.7729], ["O", 0.0028, 0.8402, 0.887], ["Ba", 0.4792, 0.7245, 0.4773], ["O", 0.3411, 0.5312, 0.5272], ["Ta", 0.3127, 0.7078, 0.6334], ["O", 0.9976, 0.0611, 0.9276], ["O", 0.2548, 0.6603, 0.6813], ["O", 0.5716, 0.068, 0.5244], ["Ba", 0.9932, 0.2427, 0.4583], ["Ba", 0.8014, 0.7764, 0.9215], ["O", 0.5368, 0.7263, 0.8068], ["O", 0.21, 0.2246, 0.4266], ["Ta", 0.8564, 0.1591, 0.9378], ["Ba", 0.6075, 0.9836, 0.7748], ["O", 0.0805, 0.2189, 0.787], ["Ba", 0.1841, 0.947, 0.5823], ["Ba", 0.7208, 0.0135, 0.4687], ["O", 0.43, 0.9473, 0.7339], ["O", 0.0583, 0.4321, 0.7181], ["Ba", 0.5868, 0.8638, 0.5945], ["Ta", 0.485, 0.5638, 0.5597], ["Ba", 0.2516, 0.3638, 0.5762], ["Ta", 0.0842, 0.3029, 0.6858], ["O", 0.7747, 0.4931, 0.6564], ["Ta", 0.4931, 0.3336, 0.7965], ["Ta", 0.6596, 0.6235, 0.657], ["Ba", 0.654, 0.3156, 0.6102], ["Ba", 0.3691, 0.4352, 0.6891], ["Ba", 0.1745, 0.7823, 0.8408], ["O", 0.0657, 0.2622, 0.5334], ["Ba", 0.9198, 0.0954, 0.755], ["O", 0.6198, 0.8558, 0.8797], ["O", 0.0209, 0.6522, 0.7855], ["O", 0.9618, 0.2826, 0.963], ["O", 0.1381, 0.6084, 0.4005], ["O", 0.2428, 0.9722, 0.9602], ["O", 0.0941, 0.9158, 0.7787], ["O", 0.971, 0.0808, 0.5942], ["O", 0.4845, 0.3694, 0.8476], ["O", 0.8525, 0.879, 0.4041], ["Ba", 0.0368, 0.488, 0.9219], ["O", 0.1285, 0.1465, 0.9944], ["O", 0.2893, 0.5192, 0.9523], ["O", 0.2421, 0.572, 0.8779], ["O", 0.9936, 0.8278, 0.9655], ["O", 0.3634, 0.3742, 0.3962], ["O", 0.9524, 0.1956, 0.6898], ["O", 0.2011, 0.7627, 0.9239], ["O", 0.1554, 0.7345, 0.6125], ["O", 0.7532, 0.7602, 0.648], ["O", 0.232, 0.2274, 0.6981], ["O", 0.4902, 0.6981, 0.6586], ["Ta", 0.3336, 0.6556, 0.914], ["O", 0.3079, 0.9845, 0.5161], ["Ba", 0.6607, 0.4155, 0.8989], ["Ba", 0.4294, 0.7283, 0.7284], ["O", 0.0172, 0.0269, 0.4298], ["O", 0.9907, 0.4545, 0.4318], ["O", 0.7718, 0.0069, 0.9522], ["O", 0.6327, 0.6003, 0.7122], ["O", 0.8969, 0.0758, 0.5103], ["Ba", 0.2694, 0.4399, 0.4684], ["Ba", 0.4669, 0.0782, 0.6687], ["Ba", 0.0068, 0.6168, 0.6593], ["O", 0.9898, 0.7941, 0.708], ["O", 0.5779, 0.0879, 0.9885], ["O", 0.8142, 0.5293, 0.9483], ["O", 0.4857, 0.9569, 0.4322], ["O", 0.2876, 0.7644, 0.4313], ["O", 0.7166, 0.2516, 0.9591], ["Ba", 0.44, 0.9732, 0.9198], ["O", 0.1101, 0.3405, 0.8729], ["Ta", 0.9319, 0.1747, 0.5515], ["O", 0.3767, 0.2439, 0.4997], ["Ta", 0.5562, 0.7144, 0.8597], ["Ta", 0.1068, 0.9168, 0.923], ["Ta", 0.4087, 0.1122, 0.531], ["O", 0.8003, 0.2799, 0.5531], ["O", 0.4886, 0.5223, 0.4358], ["O", 0.4595, 0.7364, 0.5522], ["O", 0.3699, 0.4113, 0.7688]]}, "structure_after_r2scan": {"lattice_angstrom": [[10.99, 0.0, 0.0], [0.0, 10.99, 0.0], [0.0, 0.0, 35.201]], "sites_fractional": [["Si", 0.967, 0.9765, 0.3904], ["Si", 0.2677, 0.2692, 0.3871], ["Si", 0.0147, 0.5215, 0.3921], ["Si", 0.2324, 0.7187, 0.3932], ["Si", 0.5214, 0.0067, 0.3913], ["Si", 0.7276, 0.2202, 0.3933], ["Si", 0.4742, 0.4833, 0.3944], ["Si", 0.7604, 0.7611, 0.3996], ["Ge", 0.1168, 0.3744, 0.3504], ["Si", 0.379, 0.1212, 0.3519], ["Ge", 0.1207, 0.8676, 0.3543], ["Si", 0.3771, 0.6249, 0.3522], ["Ge", 0.6242, 0.3748, 0.3561], ["Si", 0.8719, 0.1244, 0.351], ["Ge", 0.6269, 0.8609, 0.3519], ["Si", 0.8711, 0.6344, 0.3537], ["Si", 0.9963, 0.2465, 0.3121], ["Ge", 0.2482, 0.9979, 0.3137], ["Si", 0.9978, 0.7467, 0.3129], ["Ge", 0.2506, 0.5008, 0.3125], ["Si", 0.5013, 0.2501, 0.3138], ["Ge", 0.7466, 0.9972, 0.3124], ["Si", 0.4972, 0.7471, 0.3123], ["Ge", 0.7518, 0.5013, 0.3145], ["Si", 0.1236, 0.1264, 0.2732], ["Si", 0.3764, 0.3736, 0.2732], ["Si", 0.1236, 0.6264, 0.2732], ["Si", 0.3764, 0.8736, 0.2732], ["Si", 0.6236, 0.1264, 0.2732], ["Si", 0.8764, 0.3736, 0.2732], ["Si", 0.6236, 0.6264, 0.2732], ["Si", 0.8764, 0.8736, 0.2732], ["Si", 0.9986, 0.0014, 0.235], ["Si", 0.2514, 0.2486, 0.235], ["Si", 0.9986, 0.5014, 0.235], ["Si", 0.2514, 0.7486, 0.235], ["Si", 0.4986, 0.0014, 0.235], ["Si", 0.7514, 0.2486, 0.235], ["Si", 0.4986, 0.5014, 0.235], ["Si", 0.7514, 0.7486, 0.235], ["Ge", 0.1236, 0.3736, 0.196], ["Si", 0.3764, 0.1264, 0.196], ["Ge", 0.1236, 0.8736, 0.196], ["Si", 0.3764, 0.6264, 0.196], ["Ge", 0.6236, 0.3736, 0.196], ["Si", 0.8764, 0.1264, 0.196], ["Ge", 0.6236, 0.8736, 0.196], ["Si", 0.8764, 0.6264, 0.196], ["Si", 0.9986, 0.2486, 0.1561], ["Ge", 0.2514, 0.0014, 0.1561], ["Si", 0.9986, 0.7486, 0.1561], ["Ge", 0.2514, 0.5014, 0.1561], ["Si", 0.4986, 0.2486, 0.1561], ["Ge", 0.7514, 0.0014, 0.1561], ["Si", 0.4986, 0.7486, 0.1561], ["Ge", 0.7514, 0.5014, 0.1561], ["Si", 0.1236, 0.1264, 0.1171], ["Si", 0.3764, 0.3736, 0.1171], ["Si", 0.1236, 0.6264, 0.1171], ["Si", 0.3764, 0.8736, 0.1171], ["Si", 0.6236, 0.1264, 0.1171], ["Si", 0.8764, 0.3736, 0.1171], ["Si", 0.6236, 0.6264, 0.1171], ["Si", 0.8764, 0.8736, 0.1171], ["Si", 0.9954, 0.0015, 0.0796], ["Si", 0.2518, 0.2495, 0.079], ["Si", 0.9955, 0.508, 0.0783], ["Si", 0.2551, 0.7497, 0.0807], ["Si", 0.4925, 0.0074, 0.0778], ["Si", 0.7463, 0.2551, 0.0774], ["Si", 0.5028, 0.4933, 0.0768], ["Si", 0.7478, 0.7524, 0.0786], ["Ge", 0.1254, 0.3822, 0.0407], ["Si", 0.3934, 0.1535, 0.0386], ["Ge", 0.1327, 0.8795, 0.0441], ["Si", 0.3843, 0.6305, 0.0419], ["Ge", 0.6249, 0.3729, 0.0314], ["Si", 0.8724, 0.1296, 0.0405], ["Ge", 0.6111, 0.867, 0.0389], ["Si", 0.8815, 0.6439, 0.0392], ["Si", 0.0196, 0.2371, 0.0051], ["Ge", 0.2402, 0.0331, 0.0083], ["Si", 0.0314, 0.7479, 0.0032], ["Ge", 0.2397, 0.5326, 0.0025], ["Si", 0.583, 0.2389, 0.9779], ["Ge", 0.722, 0.0176, 0.0026], ["Si", 0.5141, 0.722, 0.9972], ["Ge", 0.7524, 0.5333, 0.9961], ["O", 0.5352, 0.3886, 0.5618], ["O", 0.6124, 0.6042, 0.523], ["Ba", 0.6446, 0.3904, 0.4963], ["O", 0.3838, 0.1312, 0.5754], ["O", 0.1368, 0.3887, 0.6351], ["Ba", 0.1452, 0.4329, 0.7889], ["O", 0.4917, 0.2682, 0.9437], ["Ba", 0.74, 0.3393, 0.7112], ["O", 0.7104, 0.6289, 0.8616], ["O", 0.6555, 0.4013, 0.7803], ["O", 0.6384, 0.58, 0.6044], ["O", 0.7509, 0.1123, 0.7294], ["O", 0.5558, 0.3109, 0.6719], ["O", 0.7663, 0.2442, 0.4367], ["Ba", 0.2469, 0.9967, 0.4455], ["O", 0.4814, 0.1823, 0.7893], ["O", 0.6304, 0.1072, 0.3976], ["O", 0.3767, 0.8878, 0.6274], ["O", 0.2058, 0.9885, 0.8848], ["O", 0.11, 0.6277, 0.9898], ["Ba", 0.8605, 0.005, 0.654], ["O", 0.83, 0.2141, 0.8906], ["Ba", 0.0386, 0.1475, 0.8526], ["O", 0.6309, 0.6429, 0.9831], ["O", 0.4377, 0.7606, 0.9599], ["O", 0.6741, 0.0631, 0.6274], ["Ba", 0.3232, 0.3442, 0.897], ["O", 0.3867, 0.5395, 0.6111], ["Ba", 0.7444, 0.6254, 0.783], ["Ba", 0.2875, 0.0956, 0.7567], ["O", 0.4992, 0.5924, 0.899], ["Ta", 0.0044, 0.8003, 0.7597], ["O", 0.3927, 0.7804, 0.877], ["O", 0.8503, 0.8554, 0.7725], ["O", 0.0082, 0.8344, 0.8883], ["Ba", 0.457, 0.7369, 0.4866], ["O", 0.3698, 0.5316, 0.5266], ["Ta", 0.3475, 0.7137, 0.6258], ["O", 0.9993, 0.0607, 0.9273], ["O", 0.2871, 0.6663, 0.6746], ["O", 0.5887, 0.0168, 0.5249], ["Ba", 0.9955, 0.2534, 0.4556], ["Ba", 0.8054, 0.7772, 0.9223], ["O", 0.5487, 0.7373, 0.8084], ["O", 0.2154, 0.2272, 0.4275], ["Ta", 0.8601, 0.1609, 0.9381], ["Ba", 0.631, 0.9984, 0.7745], ["O", 0.0937, 0.2177, 0.7863], ["Ba", 0.2086, 0.9492, 0.5817], ["Ba", 0.7402, 0.0081, 0.468], ["O", 0.4567, 0.9613, 0.7312], ["O", 0.087, 0.4368, 0.7138], ["Ba", 0.6126, 0.871, 0.5931], ["Ta", 0.5103, 0.5632, 0.5648], ["Ba", 0.2816, 0.3596, 0.5756], ["Ta", 0.1028, 0.3097, 0.68], ["O", 0.8044, 0.5018, 0.6568], ["Ta", 0.5023, 0.3483, 0.7955], ["Ta", 0.6929, 0.6351, 0.6567], ["Ba", 0.693, 0.3251, 0.6104], ["Ba", 0.3852, 0.4417, 0.6842], ["Ba", 0.1828, 0.7803, 0.8418], ["O", 0.096, 0.2627, 0.5287], ["Ba", 0.959, 0.0943, 0.7452], ["O", 0.6238, 0.8612, 0.8827], ["O", 0.0249, 0.6514, 0.7844], ["O", 0.9651, 0.2829, 0.9637], ["O", 0.1317, 0.6115, 0.3999], ["O", 0.244, 0.9739, 0.9613], ["O", 0.1189, 0.91, 0.7796], ["O", 0.9954, 0.0862, 0.5909], ["O", 0.4876, 0.3742, 0.8472], ["O", 0.8576, 0.8818, 0.4034], ["Ba", 0.0385, 0.4928, 0.9217], ["O", 0.1268, 0.1436, 0.996], ["O", 0.293, 0.5204, 0.9539], ["O", 0.2472, 0.5725, 0.8798], ["O", 0.9964, 0.8287, 0.9664], ["O", 0.3661, 0.378, 0.3968], ["O", 0.9618, 0.2146, 0.6813], ["O", 0.2104, 0.7675, 0.925], ["O", 0.1888, 0.7325, 0.6061], ["O", 0.7897, 0.7679, 0.6453], ["O", 0.2425, 0.2221, 0.6935], ["O", 0.5261, 0.7112, 0.6542], ["Ta", 0.3396, 0.6561, 0.9157], ["O", 0.3248, 0.9763, 0.5131], ["Ba", 0.6636, 0.4185, 0.899], ["Ba", 0.4513, 0.7422, 0.7228], ["O", 0.0167, 0.0351, 0.4287], ["O", 0.97, 0.4645, 0.4307], ["O", 0.7747, 0.0096, 0.9533], ["O", 0.6626, 0.6202, 0.7113], ["O", 0.9179, 0.0783, 0.5079], ["Ba", 0.2929, 0.4192, 0.4726], ["Ba", 0.4851, 0.085, 0.6664], ["Ba", 0.0419, 0.6281, 0.6574], ["O", 0.015, 0.8042, 0.7077], ["O", 0.5804, 0.0933, 0.9891], ["O", 0.8151, 0.5305, 0.9494], ["O", 0.4835, 0.9587, 0.4324], ["O", 0.2818, 0.7639, 0.4331], ["O", 0.7221, 0.2547, 0.9602], ["Ba", 0.4414, 0.9736, 0.9221], ["O", 0.1085, 0.3406, 0.8749], ["Ta", 0.9596, 0.1795, 0.5478], ["O", 0.4255, 0.2318, 0.496], ["Ta", 0.5628, 0.721, 0.8611], ["Ta", 0.1105, 0.918, 0.9234], ["Ta", 0.4378, 0.0952, 0.5269], ["O", 0.8302, 0.2869, 0.5495], ["O", 0.4968, 0.52, 0.4379], ["O", 0.4401, 0.7318, 0.5687], ["O", 0.3787, 0.4241, 0.7678]]}, "definitions": "The barrier for holes is the channel's valence edge less the insulator's, and that for electrons is the insulator's conduction edge less the channel's. By our own rule, the glass's valence edge passes over one filled level for every 20 anions, which in oxides usually puts it 0.2 to 0.7 eV under the highest, and with nitrogen can put it further. Its conduction edge passes over up to as many empty levels that are spread over fewer than ten atoms.", "run_times": ["r²SCAN and HSE06 on the channel's crystal in our DFT code (8 atoms): 120 s on 16 vCPUs (Intel Xeon).", "melt, quench and vibrations of the glass with PET-MAD, 6 runs (98 atoms): 1,213 to 2,174 s each on 4 vCPUs (AMD EPYC, Intel Xeon).", "r²SCAN relaxation of the glass in our DFT code, 6 runs (98 atoms): 298 to 1,382 s each on 16 vCPUs (Intel Xeon).", "levels of the glass in our DFT code, once with HSE06 and twice with dielectric-dependent PBE0, 6 runs (98 atoms): 363 to 659 s each on 16 vCPUs (AMD EPYC, Intel Xeon).", "melt and quench of the insulator on the channel with PET-MAD, 10 runs (202 atoms): 482 to 1,589 s each on 16 vCPUs (AMD EPYC, Intel Xeon).", "r²SCAN relaxation of the stack in our DFT code, 10 runs (202 atoms): 162 to 813 s each on 16 vCPUs (AMD EPYC, Intel Xeon)."]}